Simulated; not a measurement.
{"film": "amorphous In–Ga–Zn oxide (In:Ga:Zn = 1:3:6)", "defect": "an oxygen vacancy", "method": "Plane-wave PAW DFT in VASP 6.6.1, with the potentials In_d, Ga_d_GW, Zn, O and H, at 450 eV, in a periodic amorphous cell of about 72 metal atoms, made self-consistent at the one k-point (¼, ¼, ¼). Each run begins with a rough one in PBEsol, which in a charged cell gives a BRMIX warning, as it starts from neutral atoms. Every run is a single point at a structure that r²SCAN relaxed in our DFT code, in a cell that a learned potential had quenched. A defect's structure is a minimum from a search about one site. It needn't be the lowest there, nor its charge the stable one. The cell has one defect for about 100 O, and a uniform background cancels any charge. Its O are matched to the perfect film's by the least movement, which also names any vacant site, and a distance from the defect is from the nearest of that site and its H. r²SCAN and LAK are meta-GGAs, and HSE06 is a screened hybrid. A quadrupole coupling, as NMR sees it, is C_Q = eQV_zz/h, where V_zz is the largest principal value in size of the electric field gradient at the nucleus, with the atoms at rest and no spin. η is that tensor's asymmetry, from 0 to 1, and near 1 the sign of C_Q means little. Q is 2.85783 for ²H, −25.58 for ¹⁷O, 772 for ¹¹⁵In, 107 for ⁷¹Ga and 122 for ⁶⁷Zn, in mb (Pyykkö, Mol. Phys. 116, 1328, 2018), the last good to 8%. The cores are frozen, so their polarisation is left out. The atoms described are any H, any hydroxyl's O, the nearest metal to any H on metal and, where electrons are trapped, the nearby metal or pair of metals whose spheres gain most s electrons in r²SCAN. Beside an H, those must also match the metals that hold the electrons in our DFT code. If that leaves no O or no metal, the most changed one is added, which is that within 4 Å whose 1s level the defect moves most, up or down. In, Ga and Zn count as bonded to O within 2.65, 2.35 and 2.5 Å, and to H within 2.45, 2.2 and 2.25, and H to O within 1.3.", "film's_making": "The film is modelled by 8 cubic, periodic and stoichiometric cells of 154 atoms, with no surface and no hydrogen of their own. A learned potential cooled each from a melt, at 10 K/ps from 1,900 to 700 K, at no pressure. r²SCAN relaxed the cells to zero pressure, though a cube keeps a shear stress of about 1 GPa, and aged them: it put a vacancy (neutral, and +2) or a proton at each O, or a hydride beside each metal atom, relaxed, undid that and relaxed again, and kept any form that was over 0.04 eV lower with no O–O or metal–metal bond. A wider search can still find lower ones. A sputtered or ALD film isn't made so, and its structure may differ.", "known_errors": "Against PySCF's r²SCAN with all electrons in 11 small molecules, the gradients at In, Ga and Zn were on average 10 to 12% too small with the usual potentials, and 2 to 4% with semicore ones, which free the next s and p shells. With either they were about 4% too small at O, and 3% too large at H. In four cells of amorphous InGaZnO₄, semicore potentials raised In's by 10%, Ga's by 9% and Zn's by 4%. No value here is corrected for that. In five defects' cells with the usual potentials, a cutoff of 600 eV or four k-points moved an element's in r²SCAN by under 1% on average. No larger cell was tried, and no second code has repeated a film.", "lab_check": "Against seven measured couplings of Zn, Ga and O in crystalline oxides and hydroxides, r²SCAN's median miss was 20%, which misses our bar of 15%, LAK's 20% and HSE06's 18%. r²SCAN's were 20 to 26% too small at three Ga, 43% at the one Zn, and up to 17% too large at three O. With semicore potentials, which we tried afterwards, its median miss was 18%. We found none at In or H, or in a film.", "series": "Quadrupole couplings: oxygen vacancies in amorphous In–Ga–Zn oxide (In:Ga:Zn = 1:3:6)", "cell": {"name": "cell 4, site 108", "atoms_with_no_defect": "In7 Ga21 Zn42 O84", "side_Å": 12.47, "film's_density_g/cm³": 5.44}, "charge": "0", "metals_about_the_vacant_site_in_the_perfect_film": "InGa2Zn", "atoms_within_4_Å_of_the_defect_or_described_below,_by_their_numbers_in_this_cell,_xyz_in_Å": "the vacant site: 0.00 0.00 0.00; Ga 20: 0.55 -1.51 -0.17; Ga 12: 0.36 0.63 -1.51; Zn 37: -1.77 0.11 0.21; O 126: 0.39 2.36 -0.95; O 97: 2.54 1.19 0.21; In 0: 1.20 2.10 1.44; O 73: -0.30 -2.60 1.10; O 93: -0.04 -2.44 -1.70; O 103: 2.45 -1.67 -0.34; O 147: -1.10 0.13 -2.79; O 135: -2.51 -1.52 -0.65; O 82: -2.43 1.62 -0.83; O 124: -2.41 0.59 1.92; Ga 21: -1.55 -1.59 -2.27; O 114: 1.61 0.17 -2.79; O 122: 0.61 1.00 3.08; Zn 32: -1.12 0.27 3.27; Zn 35: -1.27 3.29 -0.39; Zn 57: 3.46 -0.44 0.82; Zn 54: -2.07 -3.27 0.20; O 139: -0.30 3.54 1.60", "about_this_form": ["A wider search in r²SCAN has since found a lower form at this site and charge."], "nuclei": [{"nucleus": "¹⁷O of atom 97", "is": "the most changed O within 4 Å", "neighbours_(and_how_many_O_each_metal_has)": "Zn at 1.97 Å (4 O), Zn at 2.00 Å (4 O), In at 2.03 Å (5 O)", "from_the_defect_Å": 2.81, "in_the_perfect_film": "Zn at 1.95 Å (4 O), Zn at 1.97 Å (4 O), In at 2.03 Å (6 O)", "moved_from_there_Å": 0.22, "in_the_perfect_film_in_r²SCAN": {"C_Q_MHz": 6.03, "η": 0.28}, "C_Q_MHz": {"r²SCAN": 5.4, "LAK": 5.19, "HSE06": 5.54}, "η": {"r²SCAN": 0.28, "LAK": 0.26, "HSE06": 0.33}}, {"nucleus": "⁷¹Ga of atom 20", "is": "a metal with a share of the trapped electrons", "neighbours": "O at 1.88, 1.88 and 1.91 Å; nearest metal Ga at 2.53 Å", "from_the_defect_Å": 1.62, "in_the_perfect_film": "O at 1.84, 1.87, 1.87 and 1.87 Å; nearest metal Ga at 3.02 Å", "moved_from_there_Å": 0.28, "s_electrons_gained_in_r²SCAN": 0.08, "in_the_perfect_film_in_r²SCAN": {"C_Q_MHz": -8.7, "η": 0.6}, "C_Q_MHz": {"r²SCAN": -8.9, "LAK": -9.6, "HSE06": -9.4}, "η": {"r²SCAN": 0.59, "LAK": 0.6, "HSE06": 0.6}}, {"nucleus": "⁷¹Ga of atom 12", "is": "a metal with a share of the trapped electrons", "neighbours": "O at 1.82, 1.85 and 2.00 Å; nearest metal Ga at 2.53 Å", "from_the_defect_Å": 1.67, "in_the_perfect_film": "O at 1.81, 1.82, 1.90 and 1.92 Å; nearest metal Zn at 2.83 Å", "moved_from_there_Å": 0.32, "s_electrons_gained_in_r²SCAN": 0.05, "in_the_perfect_film_in_r²SCAN": {"C_Q_MHz": -23.9, "η": 0.94}, "C_Q_MHz": {"r²SCAN": 24.2, "LAK": 24.8, "HSE06": 25.1}, "η": {"r²SCAN": 0.83, "LAK": 0.75, "HSE06": 0.81}}], "other_atoms_within_4_Å": {"columns": "the atom (and its neighbours), its distance from the defect in Å, C_Q in MHz in the perfect film in r²SCAN, the same here in r²SCAN, LAK and HSE06, and η here in r²SCAN", "rows": ["Zn 37 (3 O, was 4 O) 1.78 -15.4 23.1 22.9 23.2 0.41", "O 126 (InGaZn2) 2.57 -2.07 -2.76 -2.69 -2.88 0.63", "In 0 (5 O, was 6 O) 2.82 356 -335 -333 -355 0.96", "O 73 (GaZn3) 2.84 -3.26 -2.78 -2.59 -2.91 0.62", "O 93 (Ga2Zn) 2.98 5.15 4.80 4.51 4.98 0.28", "O 103 (In2GaZn) 2.98 -3.53 -2.62 -2.51 -2.72 0.64", "O 147 (Ga2Zn2) 3.00 3.53 2.74 2.67 2.82 0.83", "O 135 (InGaZn2) 3.00 2.15 1.47 1.44 1.47 0.48", "O 82 (Zn4) 3.04 0.99 -1.26 -1.19 -1.29 0.30", "O 124 (GaZn2) 3.14 4.98 5.37 5.02 5.58 0.79", "Ga 21 (4 O) 3.18 6.5 9.4 9.4 9.9 0.41", "O 114 (InGaZn) 3.23 6.22 5.82 5.47 6.02 0.45", "O 122 (InZn2) 3.30 -3.72 -3.80 -3.46 -4.05 0.94", "Zn 32 (4 O) 3.47 36.8 36.7 37.1 37.1 0.29", "Zn 35 (5 O) 3.55 21.7 23.9 24.3 24.3 0.52", "Zn 57 (4 O) 3.59 43.1 49.3 50.3 49.5 0.30", "Zn 54 (4 O) 3.88 22.1 23.4 23.9 23.8 0.50", "O 139 (InGaZn2) 3.90 3.56 3.68 3.42 3.87 0.13"]}, "run_times": ["r²SCAN ground state, with core levels and field gradients, in VASP, 2 runs (153 to 154 atoms): 312 to 477 s each on 16 vCPUs (AMD EPYC, Intel Xeon).", "LAK ground state, with core levels and field gradients, in VASP (153 atoms): 527 s on 16 vCPUs (Intel Xeon).", "HSE06 ground state, with core levels and field gradients, in VASP (153 atoms): 3,537 s on 16 vCPUs (AMD EPYC)."]}